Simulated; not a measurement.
{"formula": "Li2LaCeS4", "space_group": "P2/m", "property": "effective masses", "method": {"name": "r²SCAN without spin–orbit coupling or phonons, as the bare bands' conductivity masses, averaged over each edge's carriers at 300 K", "program": "The DFT code and BoltzTraP2 26.3.1", "known_error": "We have no test on magnets or on bands as narrow as its holes', whose masses depend strongly on the functional, and whose real carriers often hop as small polarons."}, "notes": ["A carrier's mass is the harmonic mean over directions.", "The distance to the next band is the least at one k-point, among the states within 0.1 eV of the edge.", "A density-of-states mass is that of one band with both spins which would hold as many carriers.", "The moments are held in their order, which a real crystal may have lost at 300 K. Another order, even of nearly the same energy, can halve or double a heavy mass.", "Values are capped at 50 mₑ. A heavier mass is only rough, and the interpolation's noise can make it far too light.", "Coordinates of k are in the reciprocal axes of the conventional cell.", "The remaining notes are on the crystal's structure and ground state.", "r²SCAN leaves the 4f electron of trivalent Ce at the Fermi level, which can make an insulator a metal. A partly filled 4f shell has several states in r²SCAN, and a calculation can end in one that is up to 0.1 eV per atom above the lowest.", "Beside the open 4f shell of trivalent Ce, Eu or Yb, the gap in r²SCAN usually opens at the 4f levels, and was 4 to 8 times too narrow in our tests on five oxides.", "r²SCAN can choose the wrong magnetic order, or give one to a crystal that really has none."], "caution": "Some of these results are doubtful; see the notes after them.", "values": {"electron_mass_mₑ": 0.9, "electron_masses_by_direction_mₑ": {"normal to the bc plane": 0.74, "along b": 0.97, "along c": 1.0}, "electron_density_of_states_mass_mₑ": 0.81, "effective_density_of_conduction_states_at_300_K_per_cm3": 1.8e+19, "conduction_bottom_at": "zone-boundary point k = (0.5, 0.5, −0.5)", "distance_to_the_next_conduction_band_of_its_spin_eV": 0.02, "distance_to_the_conduction_bottom_of_the_other_spin_eV": 0.11, "hole_mass_mₑ": 44, "hole_masses_by_direction_mₑ": {"along b": 16, "along a": "over 50", "normal to the ab plane": "over 50"}, "hole_density_of_states_mass_mₑ": 15, "effective_density_of_valence_states_at_300_K_per_cm3": 1.4e+21, "valence_top_at": "zone-boundary point k = (0, 0.5, 0.5)", "distance_to_the_next_valence_band_of_its_spin_eV": 1.83, "distance_to_the_valence_top_of_the_other_spin_eV": 1.87}, "structure": {"cell": {"a": 6.644, "b": 4.133, "c": 7.159, "beta": 111.07}, "sites": [["Li", "1a", 0, 0, 0], ["Li", "1f", 0, 0.5, 0.5], ["La", "1e", 0.5, 0.5, 0], ["Ce", "1g", 0.5, 0, 0.5], ["S", "2m", 0.2434, 0, 0.7449], ["S", "2n", 0.244, 0.5, 0.2506]], "relaxed_in": "r²SCAN", "starting_structure": "a calculated one from the Alexandria database"}, "ground_state": {"method": "r²SCAN", "program": "dft", "energy_above_hull_meV_per_atom": 52, "magnetic_order": "ferromagnetic", "kind_of_order_is_decided_in_this_method": false}, "notes_on_the_results": {"notes": ["The valence band comes within 0.02 eV of its top at the zone-boundary point k = (0.5, 0.5, −0.5) too.", "Holes, whose edge lies at the zone-boundary point k = (0, 0.5, 0.5): 16.2 mₑ along b, 200 along a and 1500 normal to the ab plane, with a harmonic mean of 44.3. Their band comes within 0.02 eV of that edge at the zone-boundary point k = (0.5, 0.5, −0.5), where the gap counts as direct. Their density-of-states mass, that of one band with both spins which would hold as many carriers as all their valleys do, is 14.7 mₑ. At the edge's own wavevector, the next band of its spin lies 2.20 eV lower. Among the states within 0.1 eV of the edge, that vertical distance falls to about 1.83 eV. The other spin's edge lies about 1.87 eV lower.", "The gap of these bands, 0.68 eV, is well under HSE06's, 2.71, so their edges may be other states than the real ones, or have other shapes.", "The conduction band may be cerium's 4f, which r²SCAN misplaces.", "The remaining notes are on the crystal's structure and ground state.", "The magnetic order is undecided, since the lowest states are too close to rank with confidence.", "The gap depends on the order: in r²SCAN and on the same k-points, another state, with opposed spins and no net moment, has a gap that is 0.08 eV wider."]}, "run_times": {"this_property": ["r²SCAN single point with band energies, 5 runs (8 atoms, 240 k-points, spin-polarised): from 45 s (bands at 91 k-points) to 92 s (bands at 320 k-points) on 16 vCPUs (Intel Xeon), summing to 5.3 min.", "BoltzTraP2, band interpolation and Boltzmann transport (8 atoms, 8 bands, 573 irreducible k-points): 11 s on 4 vCPUs (AMD EPYC).", "Together these used 86 vCPU-minutes."]}}